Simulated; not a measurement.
{"formula": "FeSn2(CN)6", "space_group": "P-3", "property": "electronic permittivity and Born charges", "method": {"name": "HSE06 perturbation theory, with the ions held, on the structure from r²SCAN+rVV10", "program": "dft", "known_error": "In our tests of HSE06 on 19 crystals without moments, the electronic permittivity was typically 2% from the measured one, and at worst 35% too low."}, "notes": ["Those differ slightly, which adds to the error of any difference between the runs, and can by itself fail a check.", "The indices and the reflectance, at normal incidence, hold well below the gap and above the vibrations, and the polarisability is by Clausius and Mossotti's relation. A single permittivity is a mean over directions, and the single index and the reflectance follow from the mean electronic permittivity. The principal indices are listed lowest first, and the birefringence is their spread.", "Tensors have x along a and y in the plane of a and b, and a Born tensor is that of the atom at its site's listed position, with a row for each direction of the field.", "The structure's stability wasn't tested in HSE06.", "The values leave out spin–orbit coupling.", "The remaining notes are on the crystal's structure and ground state.", "The gap in r²SCAN+rVV10 is typically 20 to 30% too narrow, by our tests."], "caution": "Some of these results are doubtful; see the notes after them.", "structure": {"cell": {"a": 7.132, "c": 5.217}, "sites": [["Fe", "1a", 0, 0, 0], ["Sn", "2d", "1/3", "2/3", 0.4143], ["C", "6g", 0.0775, 0.2459, 0.8002], ["N", "6g", 0.1217, 0.4038, 0.6859]], "relaxed_in": "r²SCAN+rVV10", "starting_structure": "a calculated one from the Materials Project"}, "values": {"electronic_permittivity": 3.74, "refractive_index": 1.93, "principal_refractive_indices": [1.852, 1.973, 1.973], "birefringence": 0.12, "reflectance_below_the_gap": 0.101, "electronic_polarisability_Å3_per_formula_unit": 26.2, "electronic_permittivity_tensor": [[3.89, 0, 0], [0, 3.89, 0], [0, 0, 3.43]], "born_charges_e": [{"site": "Fe", "mean": -2.85, "tensor": [[-2.89, -0.08, 0], [0.08, -2.89, 0], [0, 0, -2.78]]}, {"site": "Sn", "mean": 3.32, "tensor": [[3.44, -0.08, 0], [0.08, 3.44, 0], [0, 0, 3.07]]}, {"site": "C", "mean": 1.13, "tensor": [[0.44, -0.5, 0.3], [-0.43, 1.87, -0.86], [0.23, -1.0, 1.07]]}, {"site": "N", "mean": -1.76, "tensor": [[-1.06, 0.22, 0], [0.06, -2.58, 1.65], [-0.21, 1.27, -1.63]]}]}, "ground_state": {"method": "r²SCAN+rVV10", "program": "dft", "energy_above_hull_meV_per_atom": 249, "magnetic_order": "none"}, "notes_on_the_results": {"notes": ["The field's k-mesh was a little too coarse. So HSE06's response is corrected by two thirds of the change that r²SCAN shows from that mesh to a converged one, since HSE06's electronic permittivity changed by about that share in our tests. Uncorrected, the mean electronic permittivity is 3.72."]}, "run_times": {"this_property": ["HSE06 single point (15 atoms, 12 k-points): 9 s on 16 vCPUs (AMD EPYC).", "HSE06 DFPT permittivity and Born charges with their ground state (15 atoms, 12 k-points): 2.9 min on 16 vCPUs (AMD EPYC).", "r²SCAN DFPT permittivity and Born charges with their ground state (15 atoms, 12 k-points): 65 s on 4 vCPUs (AMD EPYC).", "r²SCAN DFPT permittivity and Born charges with their ground state (15 atoms, 48 k-points, further k-points of its own for the field's response): 25 s on 4 vCPUs (Intel Xeon 6975P-C).", "Together these used 55 vCPU-minutes."]}}